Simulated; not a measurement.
{"series": "Loss of X from GeF2X2 as a radical, in the gas", "what_changes": "the ligand X", "about": "These values are gathered from the members' own records, and the series may have further members that aren't given here. A pair of members is compared in the methods that have both. The methods disagree on it if two put it in opposite orders, each by more than any stated margin, and it's otherwise too close to tell if one is within that margin. Signs are counted likewise. A percentage is null where the mean size is within the margin. Agreement between methods doesn't show that they're right.", "quantities": [{"quantity": "the reaction's enthalpy at 298 K, in kJ/mol", "methods_and_checks": ["Single points, in Gaussian bases, on PBE0-D3(BJ) structures, with shared vibrational and spin–orbit terms. CCSD(T) is in a triple-zeta basis, with MP2's correction to quadruple zeta. A member may never have been made. The check that follows covers only the members that are marked as within it. On 36 measured main-group bond enthalpies (nearly all to H, halogens or alkyls, and none of them to Ga or In), ωB97M-V is off by a mean of 10 kJ/mol (3.1%), and passes the marks that were set beforehand."], "members": [{"member": "GeH2F2 (X = H)", "note": "It's within the check.", "ωB97M-V": 345.0, "PBE0-D3(BJ)": 335.4, "r²SCAN-D4": 335.2, "ωB97M(2)": 351.8, "CCSD(T)": 358.9}, {"member": "GeMe2F2 (X = Me)", "note": "It's within the check.", "ωB97M-V": 342.2, "PBE0-D3(BJ)": 335.2, "r²SCAN-D4": 317.1, "ωB97M(2)": 350.6, "CCSD(T)": 351.3}, {"member": "GeF2Cl2 (X = Cl)", "note": "It's within the check.", "ωB97M-V": 380.9, "PBE0-D3(BJ)": 377.9, "r²SCAN-D4": 376.6, "ωB97M(2)": 387.3, "CCSD(T)": 388.4}, {"member": "GeF2(OH)2 (X = OH, hydroxo)", "ωB97M-V": 428.4, "PBE0-D3(BJ)": 418.9, "r²SCAN-D4": 415.3, "ωB97M(2)": 440.2, "CCSD(T)": 447.0}], "agreement": {"margin": 4.0, "all methods": {"on_each_member's_sign": {"agree": 4, "disagree": 0}, "on_each_pair's_order": {"agree": 5, "disagree": 0, "too_close_to_tell": 1}}, "PBE0-D3(BJ) against ωB97M-V": {"on_each_member's_sign": {"agree": 4, "disagree": 0}, "on_each_pair's_order": {"agree": 5, "disagree": 0, "too_close_to_tell": 1}, "mean_difference": -7.28, "mean_absolute_difference_as_percent_of_the_mean_size": 1.9, "mean_absolute_difference_in_changes_between_members_as_percent_of_their_mean_size": 7.6}, "r²SCAN-D4 against ωB97M-V": {"on_each_member's_sign": {"agree": 4, "disagree": 0}, "on_each_pair's_order": {"agree": 5, "disagree": 0, "too_close_to_tell": 1}, "mean_difference": -13.1, "mean_absolute_difference_as_percent_of_the_mean_size": 3.5, "mean_absolute_difference_in_changes_between_members_as_percent_of_their_mean_size": 22.3}, "ωB97M(2) against ωB97M-V": {"on_each_member's_sign": {"agree": 4, "disagree": 0}, "on_each_pair's_order": {"agree": 5, "disagree": 0, "too_close_to_tell": 1}, "mean_difference": 8.35, "mean_absolute_difference_as_percent_of_the_mean_size": 2.2, "mean_absolute_difference_in_changes_between_members_as_percent_of_their_mean_size": 6.0}, "CCSD(T) against ωB97M-V": {"on_each_member's_sign": {"agree": 4, "disagree": 0}, "on_each_pair's_order": {"agree": 5, "disagree": 0, "too_close_to_tell": 1}, "mean_difference": 12.3, "mean_absolute_difference_as_percent_of_the_mean_size": 3.3, "mean_absolute_difference_in_changes_between_members_as_percent_of_their_mean_size": 12.9}}}, {"quantity": "the length of the bond that breaks, in Å", "methods_and_checks": ["Relaxed in PBE0-D3(BJ), in the DFT code. On 33 measured gas-phase bond lengths, PBE0-D3(BJ) is off by a mean of 0.009 Å (0.5%), and passes the marks that were set beforehand."], "members": [{"member": "GeH2F2 (X = H)", "PBE0-D3(BJ)": 1.518}, {"member": "GeMe2F2 (X = Me)", "PBE0-D3(BJ)": 1.919}, {"member": "GeF2Cl2 (X = Cl)", "PBE0-D3(BJ)": 2.093}, {"member": "GeF2(OH)2 (X = OH, hydroxo)", "PBE0-D3(BJ)": 1.727}]}]}